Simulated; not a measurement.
{"formula": "FePSe", "space_group": "P2_1/c", "property": "refractive index and optical absorption", "method": {"name": "r²SCAN by independent particles, moved to HSE06's gap, without excitons, local fields, phonons or spin–orbit coupling", "program": "dft", "known_error": "In our tests on 54 crystals with direct gaps over 1.2 eV, it missed the refractive index measured below the gap by 3% on average, while Abbe numbers were about a quarter too high, and absorption near the edge was often only half the measured."}, "notes": ["The onsets share the error of HSE06's gap. In our tests on eight compounds of Cr, Fe, Co or Ni without moments, HSE06's gap was always wider than the measured one, by 0.5 to 2.3 eV, about as much as it lay above plain r²SCAN's.", "Coordinates of k are in the reciprocal axes of the conventional cell.", "The remaining notes are on the crystal's structure and ground state.", "A crystal with this formula and space group has been made, but this one began from another, predicted structure, and needn't have the same arrangement of atoms.", "The gap in r²SCAN is typically 20 to 30% too narrow, by our tests."], "caution": "Some of these results are doubtful; see the notes after them.", "values": {"refractive_index_at_long_wavelengths": 3.82, "electronic_permittivity": 14.6, "refractive_index_at_589_nm": 4.71, "refractive_index_at_589_nm_by_polarisation": {"at 43° from c": 4.45, "at 20° from a": 4.59, "along b": 5.05}, "birefringence_at_long_wavelengths": 0.148, "birefringence_at_589_nm": 0.599, "abbe_number": null, "onset_of_direct_absorption_at_1_per_μm_eV": 2.16, "onset_above_band_gap_eV": 0.08, "onset_of_direct_absorption_at_10_per_μm_eV": 2.23, "direct_absorption_at_589_nm_per_μm": 0, "efficiency_of_an_ideal_solar_cell_0.5_μm_thick_by_direct_absorption_percent": 18.6}, "structure": {"cell": {"a": 5.763, "b": 5.688, "c": 5.766, "beta": 112.62}, "sites": [["Fe", "4e", 0.2159, 0.0103, 0.2088], ["P", "4e", 0.1481, 0.1393, 0.8312], ["Se", "4e", 0.3437, 0.6224, 0.1395]], "relaxed_in": "r²SCAN", "starting_structure": "a calculated one from the Open Quantum Materials Database"}, "ground_state": {"method": "r²SCAN", "program": "dft", "energy_above_hull_meV_per_atom": 3, "magnetic_order": "none"}, "notes_on_the_results": {"notes": ["Every transition is moved up by 0.91 eV, which makes the least direct gap 2.16 eV, as in HSE06. The band gap in HSE06 is 2.08 eV, and without phonons nothing is absorbed between the two.", "The transition across r²SCAN's least direct gap, at a point near k = (0.04, 0.43, 0.32), is weak: its Kane energy 2|p|²/m is 0.22 eV, as a mean over polarisations. The first transition at that point whose mean Kane energy is 1 eV or more lies 1.81 eV higher. But absorption is strong just above that gap, so the transition across the least direct gap doesn't describe the edge.", "The polarisations' onsets lie close together: their spread, from where one reaches 1 per μm to where all do, is 0.03 eV.", "Up to 9 eV, the mean ε₂, smoothed, has a peak of 24 at 4.1 eV.", "The mean index rises by 0.2704 from 656 to 486 nm, for an Abbe number of 13.8, which doesn't count, since the crystal absorbs at or near those wavelengths.", "Sunlight (AM1.5G) offers 13.0 mA/cm² above the band gap of 2.08 eV, of which a film 500 nm thick on a mirror, with no reflection at its front, absorbs 11.4 by direct transitions. With only the radiative loss of a perfect absorber with that gap, a film's efficiency would be 18.6%.", "If this gap lies between the filled and the empty d levels of Fe, HSE06 may overstate it, since in pyrite it sets such levels over 1 eV farther apart than GW does (Zhang and Jiang, 2021, Front. Chem. 9, 747972). The onsets would then be too high, and the index too low."]}, "run_times": {"this_property": ["HSE06 single point with band energies (12 atoms, 96 k-points, bands at 9 k-points): 48 s on 16 vCPUs (AMD EPYC).", "r²SCAN single point with independent-particle optics, 2 runs (12 atoms, 96 k-points): 17 s (1 k-point for the optics, 37 empty bands) and 5.1 min (58 empty bands) on 4 vCPUs (AMD EPYC).", "Together these used 34 vCPU-minutes."]}}